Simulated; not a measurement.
{"formula": "TlCr3O8", "space_group": "P-3", "property": "relaxed structure and formation energy", "method": {"name": "r²SCAN+U (U = 1 eV on Cr)", "program": "our DFT code", "known_error": "On oxides and halides with a U in our tests, it missed measured formation enthalpies by 0.03 eV per atom and volumes by 1% on average. Its competing phases and elements may have used any of our builds. Put on one zero, their energies agreed within 0.13 meV per atom in nine of ten, but about one magnetic run in fifty ended in another state."}, "notes": ["A learned potential took the relaxation's first steps, and DFT finished it. No distortion of lower symmetry was looked for, except any that an order of spins or orbitals brings, so the crystal may be unstable against one.", "The values with spin–orbit coupling rest on a further run, with no atom moved and the spins started along c. All the others leave it out. In our tests on six compounds, our DFT code and VASP differed by 0.01 eV per atom on average in the coupling's effect on the formation energy.", "The hull is built from a list of measured and predicted phases of these elements, in the same method. Most of those were relaxed by a learned potential and then loosely by DFT, which in a few left the potential's cell as it was.", "The energies of the metals with a U, and of O₂, F₂ and Cl₂, each have a shift that is fitted to measured formation enthalpies.", "A label such as Cr1 counts that element's sites, in the structure's order.", "The formation energy is relative to hcp Tl, Cr's fitted energy and O₂'s fitted energy.", "In our tests on oxides, the gap in r²SCAN with a U missed measured ones by 0.5 eV on average, and was about as often too wide as too narrow.", "r²SCAN+U can choose the wrong magnetic order, or give one to a crystal that really has none."], "caution": "Some of these results are doubtful; see the notes after them.", "structure": {"cell": {"a": 5.19, "c": 7.604}, "sites": [["Tl", "1a", 0, 0, 0], ["Cr", "1b", 0, 0, 0.5], ["Cr", "2d", "1/3", "2/3", 0.2801], ["O", "2d", "1/3", "2/3", 0.069], ["O", "6g", 0.0758, 0.3324, 0.3475]], "relaxed_in": "r²SCAN+U (U = 1 eV on Cr)", "before_relaxation": {"source": "a calculated one from the Alexandria database", "space_group": "P-3", "cell": {"a": 5.323, "c": 7.881}, "sites": [["Tl", "1a", 0, 0, 0], ["Cr", "1b", 0, 0, 0.5], ["Cr", "2d", "1/3", "2/3", 0.283], ["O", "2d", "1/3", "2/3", 0.0758], ["O", "6g", 0.0867, 0.3327, 0.3487]]}}, "values": {"formation_energy_eV_per_atom": -1.764, "energy_above_hull_meV_per_atom": 7, "band_gap_eV": 1.85, "gap_is_direct": false, "least_direct_gap_eV": 1.96, "density_g_per_cm3": 4.57, "volume_Å3_per_atom": 14.78, "magnetic_order": "ferromagnetic", "kind_of_order_is_decided_in_this_method": false, "net_moment_μB_per_formula_unit": 3.0, "formation_energy_with_spin_orbit_eV_per_atom": -1.747, "band_gap_with_spin_orbit_eV": 1.85, "dimensions_of_bonding": 3, "is_polar": false, "nearest_neighbours_Å": {"Cr–O": 1.61, "Tl–O": 3.04}, "neighbours": {"Tl": "12 O (6 at 3.04 and 6 at 3.07 Å) [distorted TlO₁₂ cuboctahedron]", "Cr1": "6 O at 1.95 Å [CrO₆ octahedron]", "Cr2": "4 O (1 at 1.61 and 3 at 1.66 Å) [CrO₄ tetrahedron]", "O1": "1 Cr at 1.61 Å and 3 Tl at 3.04 Å", "O2": "2 Cr at 1.66 and 1.95 Å (144° apart) and 1 Tl at 3.07 Å"}, "shortest_distances_of_other_pairs_Å": {"Cr–Cr": 3.43, "Tl–Cr": 3.68}, "lowest_mixture_of_other_formulas": [{"formula": "CrO2", "space_group": "P4_2/mnm", "share_of_atoms": 0.5, "formation_energy_eV_per_atom": -2.077, "structure_is_from": "the Materials Project"}, {"formula": "TlCrO4", "space_group": "Pnma", "share_of_atoms": 0.5, "formation_energy_eV_per_atom": -1.44, "structure_is_from": "the Materials Project"}], "energy_above_that_mixture_meV_per_atom": -5}, "notes_on_the_results": {"notes": ["Another state ties with parallel spins, which are shown by convention.", "Through its 12 O, Tl shares faces with 2 Cr, and edges with 6 Tl and 6 Cr. Through its 6 O, Cr1 shares faces with 2 Tl, and corners with 6 Cr (Cr–O–Cr 144°). Through its 4 O, Cr2 shares edges with 3 Tl, and corners with 3 Cr (Cr–O–Cr 144°).", "The crystal lies 7 meV per atom above another structure of this formula, one from the Materials Project in space group C2/m. That structure has a formation energy of −1.770 eV per atom and 15.2 Å³ per atom, and is listed with 12 atoms in its primitive cell. On its own mesh of k-points, that structure's gap is 1.6 eV in r²SCAN+U (a full calculation may find another magnetic order, and a gap that differs by about 1 eV).", "The magnetic order is undecided, since the lowest states are too close to rank with confidence.", "Occupations of the d shells' natural orbitals, out of 1 for each spin, with U = 1 eV on Cr: Cr1, majority 0.95 × 3, 0.30 × 2 and minority 0.24 × 2, 0.10, 0.09 × 2; Cr2, majority 0.46 × 2, 0.44, 0.43 × 2 and minority 0.43 × 3, 0.40 × 2.", "The band gap is indirect, from M to a point near k = (0.36, −0.12, 0.2). Both edges of the gap belong to the majority spin. The least direct gap within one spin lies at a point near k = (0.42, −0.13, 0.17). Here k is in the reciprocal axes of the conventional cell."]}, "run_times": {"relaxation_and_ground_state": ["The learned potential PET-OMat, first guess at the structure, which DFT may not use (12 atoms): 10 s on 4 vCPUs (AMD EPYC).", "Our DFT code, r²SCAN+U single point, 5 runs: from 7 s (12 atoms, 36 k-points, light settings) to 23 s (24 atoms, 32 k-points, spin-polarised, light settings) on 4 vCPUs (Intel Xeon), summing to 66 s.", "Our DFT code, r²SCAN+U single point, 3 runs (spin-polarised, light settings): from 6 s (24 atoms, 18 k-points) to 39 s (48 atoms, 16 k-points) on 16 vCPUs (Intel Xeon), summing to 64 s.", "Our DFT code, r²SCAN+U relaxation, 4 runs (spin-polarised): from 10 s (12 atoms, 48 k-points, 7 steps) to 32 s (24 atoms, 147 k-points, 2 steps) on 16 vCPUs (Intel Xeon), summing to 65 s.", "Our DFT code, r²SCAN+U single point with band energies, 2 runs (12 atoms, 294 k-points, spin-polarised): 13 s (bands at 71 k-points) and 24 s (bands at 32 k-points) on 16 vCPUs (Intel Xeon).", "Our DFT code, r²SCAN+U single point with band energies (12 atoms, 36 k-points, bands at 18 k-points, spin-polarised): 16 s on 4 vCPUs (Intel Xeon).", "Our DFT code, r²SCAN+U+SOC single point with band energies (12 atoms, 36 k-points, bands at 18 k-points): 12 s on 16 vCPUs (Intel Xeon).", "Together these used 54 vCPU-minutes."]}}